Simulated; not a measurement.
{"formula": "SrCa3Sn4O12", "space_group": "Pm", "property": "dielectric response", "method": {"name": "r²SCAN perturbation theory, at 0 K", "program": "dft", "known_error": "In our tests against measurements, in r²SCAN, electronic permittivities of main-group and closed-shell compounds were typically 4% too high (65 crystals), and static ones under 20 were 4% off (85, mostly measured at room temperature)."}, "notes": ["The indices and the reflectance, at normal incidence, hold well below the gap and above the vibrations, and the polarisability is by Clausius and Mossotti's relation. A single permittivity is a mean over directions, and the single index and the reflectance follow from the mean electronic permittivity. The principal indices are listed lowest first, and the birefringence is their spread.", "Tensors have x along a and y in the plane of a and b, and a Born tensor is that of the atom at its site's listed position, with a row for each direction of the field. An element's sites are numbered in the structure's order.", "The listed frequencies are harmonic, at Γ and transverse, with each degenerate set given once. Stability away from Γ wasn't calculated.", "The static permittivity is for a cell that keeps its shape, so it leaves out any part from a piezoelectric strain.", "The values leave out spin–orbit coupling.", "The remaining notes are on the crystal's structure and ground state.", "The gap in r²SCAN is typically 20 to 30% too narrow, by our tests."], "values": {"static_permittivity": 16.2, "electronic_permittivity": 3.95, "ionic_permittivity": 12.2, "refractive_index": 1.99, "principal_refractive_indices": [1.983, 1.99, 1.992], "birefringence": 0.009, "reflectance_below_the_gap": 0.109, "electronic_polarisability_Å3_per_formula_unit": 29.9, "static_permittivity_tensor": [[14.5, 0, 0.7], [0, 19.8, 0], [0.7, 0, 14.3]], "electronic_permittivity_tensor": [[3.96, 0, 0], [0, 3.93, 0], [0, 0, 3.97]], "born_charges_e": [{"site": "Sr", "mean": 2.45, "tensor": [[2.51, 0, 0.11], [0, 2.4, 0], [0.15, 0, 2.44]]}, {"site": "Ca1", "mean": 2.43, "tensor": [[2.47, 0, -0.14], [0, 2.35, 0], [-0.17, 0, 2.46]]}, {"site": "Ca2", "mean": 2.45, "tensor": [[2.5, 0, -0.11], [0, 2.39, 0], [-0.19, 0, 2.45]]}, {"site": "Ca3", "mean": 2.43, "tensor": [[2.45, 0, 0.08], [0, 2.41, 0], [0.16, 0, 2.43]]}, {"site": "Sn1", "mean": 4.25, "tensor": [[4.23, 0.4, 0.25], [-0.28, 4.24, -0.16], [-0.22, 0, 4.27]]}, {"site": "Sn2", "mean": 4.24, "tensor": [[4.2, -0.4, -0.25], [0.33, 4.22, -0.11], [0.21, -0.05, 4.29]]}, {"site": "O1", "mean": -2.25, "tensor": [[-1.97, 0, 0.06], [0, -3.01, 0], [0.12, 0, -1.77]]}, {"site": "O2", "mean": -2.23, "tensor": [[-1.96, 0, -0.07], [0, -2.96, 0], [-0.13, 0, -1.77]]}, {"site": "O3", "mean": -2.22, "tensor": [[-1.97, 0, -0.07], [0, -2.94, 0], [-0.14, 0, -1.75]]}, {"site": "O4", "mean": -2.22, "tensor": [[-1.95, 0, 0.08], [0, -2.94, 0], [0.15, 0, -1.76]]}, {"site": "O5", "mean": -2.24, "tensor": [[-2.38, 0.01, 0.58], [0, -1.84, -0.1], [0.59, -0.09, -2.49]]}, {"site": "O6", "mean": -2.22, "tensor": [[-2.36, -0.03, -0.54], [-0.01, -1.83, -0.08], [-0.56, -0.1, -2.47]]}, {"site": "O7", "mean": -2.23, "tensor": [[-2.37, 0, -0.56], [0, -1.83, -0.08], [-0.57, -0.08, -2.48]]}, {"site": "O8", "mean": -2.22, "tensor": [[-2.37, 0.03, 0.56], [0.01, -1.82, -0.08], [0.58, -0.08, -2.49]]}], "infrared_active_frequencies_cm-1": [103, 115, 126, 134, 142, 153, 155, 156, 163, 166, 168, 173, 184, 201, 206, 211, 213, 216, 228, 239, 241, 249, 258, 261, 267, 269, 274, 287, 295, 295, 308, 337, 340, 345, 356, 361, 366, 378, 403, 413, 417, 428, 432, 463, 482, 492, 498, 505, 603, 610, 613, 621, 630, 640, 688, 714, 731], "permittivity_that_each_adds": [0.02, 1.46, 0.18, 0.26, 0.18, 0.04, 1.19, 0.45, 0.01, 0.06, 0.3, 0.0, 0.75, 0.29, 0.32, 0.09, 0.0, 0.0, 0.01, 0.88, 0.88, 0.01, 0.12, 0.02, 0.09, 0.01, 0.05, 0.01, 1.63, 0.0, 0.16, 0.09, 0.01, 0.1, 0.07, 0.22, 0.65, 0.77, 0.01, 0.01, 0.0, 0.0, 0.0, 0.0, 0.06, 0.0, 0.0, 0.0, 0.01, 0.05, 0.28, 0.17, 0.01, 0.21, 0.01, 0.0, 0.0], "other_optical_frequencies_cm-1": [], "highest_polar_longitudinal_frequency_cm-1": 734}, "structure": {"cell": {"a": 5.567, "b": 7.949, "c": 5.7, "beta": 90.04}, "sites": [["Sr", "1a", -0.0007, 0, 0.0026], ["Ca", "1a", 0.474, 0, 0.4919], ["Ca", "1b", 0.5001, 0.5, 0.5897], ["Ca", "1b", 0.9777, 0.5, 0.0977], ["Sn", "2c", 0.4888, 0.2528, 0.0423], ["Sn", "2c", 0.9898, 0.252, 0.5448], ["O", "1a", 0.5668, 0, 0.0809], ["O", "1a", 0.8897, 0, 0.561], ["O", "1b", 0.0889, 0.5, 0.5109], ["O", "1b", 0.3877, 0.5, 1.0008], ["O", "2c", 0.1962, 0.2086, 0.2527], ["O", "2c", 0.2927, 0.1997, 0.7427], ["O", "2c", 0.6938, 0.305, 0.3367], ["O", "2c", 0.7903, 0.3024, 0.8414]], "relaxed_in": "r²SCAN", "starting_structure": "a calculated one from the Materials Project"}, "ground_state": {"method": "r²SCAN", "program": "dft", "energy_above_hull_meV_per_atom": 8, "magnetic_order": "none"}, "notes_on_the_results": {"notes": ["Of the 12.2 that the ions add to the mean permittivity, 1.63 comes from the vibration at 295 cm⁻¹ (kinetic energy 61% O and 28% Sn), 1.46 from that at 115 cm⁻¹ (58% Sn and 35% O) and 1.19 from that at 155 cm⁻¹ (35% Sn, 25% Sr, 21% O and 19% Ca). The polar vibrations' mean frequency, weighted by what each adds and taken over inverse squares, is 190 cm⁻¹.", "The lowest optical vibration's kinetic energy is 50% Sn, 27% O and 14% Ca, and the highest one's 100% O."]}, "run_times": {"this_property": ["r²SCAN DFPT Γ-point phonons, permittivity and Born charges with their ground state (20 atoms, 36 k-points, further k-points of its own for the field's response): 70 s on 16 vCPUs (Intel Xeon)."]}}